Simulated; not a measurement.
{"formula": "Sr3SeO6", "space_group": "R-3", "property": "electric field gradients and quadrupole couplings", "method": {"name": "r²SCAN", "program": "dft", "known_error": "In our tests on 74 crystals, 83 quadrupole couplings of various elements lay typically 10% from the measured ones, and within 25% four times in five, though small ones can be far off."}, "notes": ["The gradients are for atoms at rest. Vzz is the tensor's principal value of largest size. A coupling is the size of eQVzz/h, for the isotope's tabulated quadrupole moment Q (Stone, IAEA, INDC(NDS)-0833, 2021). A site's number counts its element's sites in the structure's order.", "The remaining notes are on the crystal's structure and ground state.", "The crystal lies 30 meV per atom above another structure of this formula, one built by analogy with a form of Sr₃WO₆, in space group Cc.", "The gap in r²SCAN is typically 20 to 30% too narrow, by our tests."], "structure": {"cell": {"a": 5.89, "c": 13.82}, "sites": [["Sr", "3a", 0, 0, 0], ["Sr", "6c", 0, 0, 0.2571], ["Se", "3b", 0, 0, 0.5], ["O", "18f", 0.0551, 0.4578, 0.2422]], "relaxed_in": "r²SCAN", "starting_structure": "a calculated one, made by putting other elements into a structure from the Materials Project or the Crystallography Open Database and relaxing it with the learned potential PET-OMat"}, "values": {"sites": {"Sr1": {"Vzz_1e21_V_per_m2": 3.66, "asymmetry": 0.0, "isotope": "87Sr", "quadrupole_coupling_size_MHz": 27.0, "highest_NQR_line_MHz": 4.49}, "Sr2": {"Vzz_1e21_V_per_m2": 3.57, "asymmetry": 0.0, "isotope": "87Sr", "quadrupole_coupling_size_MHz": 26.3, "highest_NQR_line_MHz": 4.39}, "Se": {"Vzz_1e21_V_per_m2": -0.026, "asymmetry": 0.0}, "O": {"Vzz_1e21_V_per_m2": 13.9, "asymmetry": 0.13, "Vzz_axis": "towards a neighbouring Se", "isotope": "17O", "quadrupole_coupling_size_MHz": 8.58, "highest_NQR_line_MHz": 2.56}}}, "ground_state": {"method": "r²SCAN", "program": "dft", "energy_above_hull_meV_per_atom": 30, "magnetic_order": "none"}, "notes_on_the_results": {"notes": ["Among the atoms of O, Vzz lies along 3 different directions.", "By Löwdin's projections, O's p orbital along the axis of Vzz holds 1.42 electrons, and the two across it 1.78 each on average. These counts move charge from anions to cations, so they compare only between sites with like neighbours, and to about 0.03 electron. In our tests such counts followed large changes of a gradient, but not always those of about 10%."]}, "run_times": {"this_property": ["r²SCAN single point with electric field gradients (10 atoms, 7×7×7 k-mesh): 11 s on 4 vCPUs (AMD EPYC).", "r²SCAN single point (10 atoms, 7×7×7 k-mesh): 14 s on 4 vCPUs (AMD EPYC).", "Together these used 1.7 vCPU-minutes."]}}